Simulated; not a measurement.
{"formula": "ScPtAu2", "space_group": "I-4m2", "property": "plasma frequency and Fermi velocity", "method": {"name": "r²SCAN", "program": "The DFT code and BoltzTraP2 26.3.1", "known_error": "In our tests on 28 metals, its plasma frequencies missed the measured ones by 13% in the median and were mostly too high, most of all in the magnets Fe and FeSn, at 1.7 and 2.6 times the measured."}, "notes": ["BoltzTraP2 interpolated the bands from 278 irreducible k-points. The sums over the Fermi surface are at 300 K, without spin–orbit coupling. The plasma frequency is Drude's, unscreened. All electrons are taken to have one mean free path λ, which isn't calculated. Correlations that make electrons heavier are left out."], "values": {"plasma_frequency_eV": 4.73, "rms_fermi_velocity_1e5_m_per_s": 7.16, "resistivity_times_mean_free_path_1e-16_ohm_m2": 16.4, "lowest_plasma_frequency_eV": 4.37, "highest_plasma_frequency_eV": 5.38, "resistivity_times_mean_free_path_along_best_axis_1e-16_ohm_m2": 12.4, "resistivity_times_mean_free_path_along_worst_axis_1e-16_ohm_m2": 19.6}, "structure": {"cell": {"a": 4.035, "c": 8.366}, "sites": [["Sc", "2a", 0, 0, 0], ["Pt", "2c", 0, 0.5, 0.25], ["Au", "2b", 0, 0, 0.5], ["Au", "2d", 0, 0.5, 0.75]], "relaxed_in": "r²SCAN", "starting_structure": "a calculated one from the Alexandria database"}, "ground_state": {"method": "r²SCAN", "program": "dft", "energy_above_hull_meV_per_atom": 41, "magnetic_order": "none"}, "notes_on_the_results": {"notes": ["The plasma frequency is 4.37 eV in the ab plane and 5.38 along c, with a root mean square of 4.73. On their own k-mesh, these sums have 0.28 states per eV and atom at the Fermi level.", "The resistivity times λ is 19.6 × 10⁻¹⁶ Ω m² in the ab plane and 12.4 along c, with a harmonic mean of 16.4."]}, "run_times": {"this_property": ["r²SCAN single point with band energies, 3 runs (4 atoms, 800 k-points): from 11 s (bands at 105 k-points) to 68 s (bands at 320 k-points) on 4 vCPUs (Intel Xeon), summing to 95 s.", "BoltzTraP2, band interpolation and Boltzmann transport, 2 runs (4 atoms, 3 bands): 8 s (105 irreducible k-points) and 8 s (278 irreducible k-points) on 4 vCPUs (AMD EPYC).", "Together these used 7.4 vCPU-minutes."]}}